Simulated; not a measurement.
{"formula": "MgCd7O8", "space_group": "P3m1", "property": "point defect", "of": {"defect": "Cd on Mg's site"}, "method": {"name": "DD-RSH-CAM supercell at one k-point, with the atoms held where r²SCAN left them after a search in PBEsol, and corrected for its size", "program": "VASP 6.6.1, with our DFT code for the band gap and the permittivities, and pydefect 0.10.1 for the correction"}, "notes": ["Charges from +2 to −2 were calculated, in a supercell of 96 atoms whose images lie 11.2 Å apart. There, at one mean-value k-point, away from Γ, VASP relaxed 17 defect structures with PBEsol, and then, with r²SCAN, the best at each charge that the defect held. A relaxation stops, often at its first step in the second functional, once it is predicted to gain under 4 meV more in the first or 8 meV in the second, and that gain is counted. One that runs out of steps may have up to 50 meV left. The size correction (after Kumagai and Oba) uses a static permittivity of 9.7 to 11.0 by axis, from our DFT code's perturbation theory with r²SCAN. That functional gives this crystal a direct gap of only 0.51 eV, so the permittivity is a rough one, from a coarse k-mesh that avoids the points of high symmetry.", "An electron that might trap itself beside it wasn't sought. This Cd has no valence electron left to give once the defect's charge is 0, so at +2 the further holes are on the host's atoms. Only the nearest neighbours are listed, so longer bonds may be left out.", "In our tests on nine oxides of Zn, Cd or main-group metals, DD-RSH-CAM's gap was always wider than the measured one, by 0.7 eV on average. So this gap may be too wide, and levels may lie nearer one edge or both than is given.", "The remaining notes are on the crystal's structure and ground state.", "The gap of an oxide of Zn, Cd, In or tetravalent Sn in r²SCAN is often half the real one."], "caution": "Some of these results are doubtful; see the notes after them.", "structure": {"cell": {"a": 7.184, "c": 5.597}, "sites": [["Mg", "1a", 0, 0, 0], ["Cd", "1b", "1/3", "2/3", 0.4919], ["Cd", "3d", 0.5026, 0.4974, 0.9916], ["Cd", "3d", 0.8376, 0.1624, 0.498], ["O", "1a", 0, 0, 0.3512], ["O", "1b", "1/3", "2/3", 0.8873], ["O", "3d", 0.5019, 0.4981, 0.3877], ["O", "3d", 0.8464, 0.1536, 0.8947]], "relaxed_in": "r²SCAN", "starting_structure": "a calculated one, made by putting other elements into a structure from the Materials Project or the Crystallography Open Database and relaxing it with the learned potential PET-OMat"}, "values": {"host_band_gap_eV": 2.21, "stable_charges": [2, 0], "further_charges_may_be_stable": true, "transition_levels": [{"charges": "+2/0", "above_valence_band_eV": 0.04, "below_conduction_band_eV": 2.17}]}, "ground_state": {"method": "r²SCAN", "program": "our DFT code", "energy_above_hull_meV_per_atom": 89, "magnetic_order": "none"}, "notes_on_the_results": {"notes": ["Those differ slightly, which adds to the error of any difference between the runs, and can by itself fail a check.", "VASP then ran DD-RSH-CAM on two of the defect's structures and on the perfect cell, with the atoms held. Those are the states that were stable in r²SCAN or might become so, and the hybrid hasn't tested any other charge. The valence-band top is the perfect cell's highest level, moved by r²SCAN's step from its k-point to the true top, and the gap of 2.2 eV is DD-RSH-CAM's by our DFT code. DD-RSH-CAM's share of exact exchange falls from 100% at short range to 18% at long range, which is the inverse of the crystal's electronic permittivity, and is half way between at 0.4 Å.", "As the Fermi level rises through the gap, the defect's charge goes from +2 to 0. (+2/0) lies 0.04 eV above the valence-band top and 2.17 eV below the conduction-band bottom. It takes more than one electron at once, and there the charge +1 lies at most 0.04 eV higher (which is what a free hole adds to the charge of 0), so the size of any negative U isn't known. No negative state was found to be stable in the gap.", "Counting from the valence-band top, the study from r²SCAN's energies, in HSE06's gap of 1.5 eV, has no level in the gap.", "At a charge of 0, it has 4 O at 2.20 Å, where Mg had 4 O at 1.97 to 2.00 Å. At a charge of +2, it has 4 O at 2.10 to 2.40 Å, where Mg had 4 O at 1.97 to 2.00 Å, and lies 0.7 Å off the site, and one O atom has moved 1.1 Å off its site, and two O have formed a bond of 1.55 Å.", "At a charge of +2, DD-RSH-CAM leaves a force of 1.2 eV/Å, net of any in the perfect cell, on an atom, so that state might gain up to some tenths of an eV by relaxing.", "That near the valence-band top, and at so high a charge, (+2/0) may not lie in the gap at all, given the error of the correction for the cell's size."], "on_the_method": {"known_error": "This sort of defect wasn't checked systematically, but donors' levels deeper than 0.1 eV were 0.4 eV from measured ones on average, and anion vacancies' 0.2 eV."}}, "run_times": {"this_property": ["Our DFT code, r²SCAN DFPT permittivity and Born charges with their ground state (16 atoms, 189 k-points, further k-points of its own for the field's response): 2.4 min on 16 vCPUs (AMD EPYC).", "Our DFT code, RPA@r²SCAN dielectric matrix at one q-point with its ground state (16 atoms, 9 k-points, 1,043 empty bands, 150 eV screening cutoff): 97 s on 16 vCPUs (Intel Xeon).", "Our DFT code, DD-RSH-CAM single point (16 atoms, 80 k-points): 56 s on 16 vCPUs (AMD EPYC).", "Our DFT code, r²SCAN single point (16 atoms, 48 k-points): 10 s on 4 vCPUs (Intel Xeon).", "Our DFT code, HSE06 single point (16 atoms, 80 k-points): 66 s on 16 vCPUs (AMD EPYC).", "Our DFT code, r²SCAN single point with band energies (16 atoms, 96 k-points, bands at 4 k-points): 20 s on 4 vCPUs (AMD EPYC).", "Our DFT code, r²SCAN DFPT permittivity and Born charges with their ground state (16 atoms, 36 k-points): 3.5 min on 16 vCPUs (AMD EPYC).", "Our DFT code, r²SCAN DFPT Γ-point phonons with their ground state (16 atoms, 36 k-points): 27 min on 16 vCPUs (AMD EPYC).", "pydefect, finite-size charge corrections, 16 runs: 2 to 3 s each on 4 vCPUs, summing to 42 s.", "Its runs, timed or not, include those on the perfect crystal, and the semilocal search for the defect's structures."]}}